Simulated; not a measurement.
{"formula": "AuAlTe2", "space_group": "Ibam", "property": "Mössbauer parameters", "of": {"nucleus": "197Au"}, "method": {"name": "r²SCAN+rVV10", "program": "dft", "known_error": "Those of linear gold(I) were 11 to 38% too small, and those of square-planar gold(III) up to 1.9 mm/s off, most of all where the measured one is near zero."}, "notes": ["Spin–orbit coupling is left out, which can move the gradients at and beside Au and Te. In our tests it moved some heavy elements' by next to nothing, and Bi's in Bi₂Se₃ by over half.", "The remaining notes are on the crystal's structure and ground state.", "Without spin–orbit coupling, a narrow gap in r²SCAN+rVV10 of a compound of Sb, Te, Hg or Tl can be too wide as well as too narrow."], "caution": "The crystal's structure or ground state is in some doubt; see the notes after the results.", "structure": {"cell": {"a": 7.119, "b": 9.928, "c": 6.623}, "sites": [["Au", "4c", 0, 0, 0], ["Al", "4b", 0.5, 0, 0.25], ["Te", "8j", 0.2004, 0.3496, 0]], "relaxed_in": "r²SCAN+rVV10", "starting_structure": "a calculated one from the Open Quantum Materials Database"}, "values": {"sites": {"Au": {"isomer_shift_mm_per_s": null, "quadrupole_splitting_mm_per_s": -4.35, "Vzz_1e21_V_per_m2": -40.9, "asymmetry": 0.1, "Vzz_axis": "towards a neighbouring Te"}}}, "ground_state": {"method": "r²SCAN+rVV10", "program": "dft", "energy_above_hull_meV_per_atom": 7, "magnetic_order": "none"}, "notes_on_the_results": {"notes": ["The parameters are for atoms at rest. Velocities are for the γ ray of 77.3 keV. The splitting has the sign of eQVzz, for the ground level's tabulated quadrupole moment Q of +547 mb (Stone, IAEA, INDC(NDS)-0833, 2021).", "At Au the isomer shift comes out as +1.79 mm/s.", "By Löwdin's projections in the DFT code, Au's d orbitals hold 9.79 electrons, and dxy + dx²−y² − (dxz + dyz)/2 − dz² is +0.15, with z along the axis of Vzz. These counts move charge from anions to cations, so they compare only between sites with like neighbours, and to about 0.03 electron. A positive imbalance makes Vzz more positive, but uneven p orbitals, which aren't counted, often outweigh it.", "The isomer shift is against a source in Pt, from the density at the nucleus by a straight line that is fitted to the measured shifts of 12 sites. It misses those by nearly a fifth of their range, so the shift isn't given as a value.", "The remaining notes are on the crystal's structure and ground state.", "Learned potentials relaxed some other structures of this formula and put them higher, and DFT didn't calculate them, so one may still be lower."]}, "run_times": {"this_property": ["r²SCAN+rVV10 single point with electric field gradients (8 atoms, 192 k-points): 14 s on 4 vCPUs (Intel Xeon).", "r²SCAN+rVV10 single point (8 atoms, 192 k-points): 41 s on 4 vCPUs (Intel Xeon).", "Together these used 3.7 vCPU-minutes."]}}